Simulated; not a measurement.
{"material": "amorphous HfO₂", "defect": "O vacancy", "method": "These results are calculated by density functional theory, in the hybrid HSE06 unless a key names another functional. The film is modelled by 6 periodic cells, with no surface, which were chosen from 12 for a low energy and a wide gap. First the learned potential PET-MAD-S 1.6 quenched them from the melt at about 70 K/ps, with springs to keep hot anions from pairing. r²SCAN then aged each by keeping whichever of over 100 local disturbances lowered it, and r²SCAN+rVV10 relaxed it to zero stress. Plain r²SCAN then relaxed its atoms once more. Each site is a random O atom of a cell. The film only relaxes about the defect, and isn't melted or annealed with it. The search can move the defect by a bond or more, and to another place at each charge. Our plane-wave PAW DFT code relaxed each charge at fixed volume and spin, first in r²SCAN (500 eV) from distorted starts and from the neighbouring charges' structures, and then in HSE06 (450 eV) from the best of those, at Γ. Spin–orbit coupling and zero-point motion are left out. Charged cells have Kumagai and Oba's correction, and vertical levels that of Gake et al., both in our own code, with the film's dielectric constants from perturbation theory in r²SCAN, at Γ in one to three of its cells.", "known_error": "In our tests, mostly on vacancies, H and main-group guests in oxides and nitrides, a site's thermodynamic level in HSE06 moved by 0.05 eV in VASP at the same structures (root mean square), by 0.2 in a cell four times as large, and by 0.2 with 60% more starts, which moved a mean of six sites by 0.1. Most hardly moved, and a few by 1 eV or more. Those starts moved HSE06's vertical levels by 0.4 eV, and formation energies in both HSE06 and r²SCAN by 0.2, apart from two sites in Si₃N₄. Where we compared them, HSE06's gaps of such cells lay from about 1.5 eV under measured ones (SiO₂ and AlN) to about 1 over (Nb₂O₅), so whether a level near an edge is in a real film's gap isn't settled.", "check_against_measurements": "In HSE06, eleven vertical levels in amorphous oxides were 0.9 eV from measured absorption, photoemission and detrapping energies (root mean square), which misses our bar of 0.6, though an absorption also has the attraction that these leave out. The error in a change was 1.2 eV, against 2.1 for predicting none. HSE06's thermodynamic levels in two silicate glasses failed against redox potentials in melts: under 80% of pairs were in order, and changes were worse than predicting none. A melt compensates each charge and these cells don't, and the errors follow the defect's charge, by about 1 eV for each unit.", "definitions": "A level is the Fermi level at which two relaxed charges are equal in energy, whatever barrier lies between them. A vertical level keeps the atoms of its first charge, and has no attraction between electron and hole. Each method's edges are its own highest filled and lowest empty levels of the same cell with nothing added. They can be tail states, and they and the film's own traps can lie on the miscoordinated atoms that a fast quench leaves. U is the level at which a charge gains an electron less that at which it loses one. It is given only at sites where every carrier is on or beside the defect, so its mean needn't be the difference of the mean levels. A carrier counts as spread if under about half of it lies in a sphere of 15 atoms' volume. So small a cell can't hold a shallow, hydrogen-like state. A state with no unpaired electron is spin-restricted. Each method has its own state of each charge, which is the lowest that it found, except that one with a spread carrier has to be 0.7 eV lower to count, and one with a carrier trapped elsewhere 0.5 eV. Charges that weren't tried can be lower, as the film itself can trap further carriers. A bond is any contact within 0.45 Å of the covalent radii's sum that no third atom bridges at over 80°. Formation energies have the Fermi level at the method's own valence edge, and exchange atoms with O₂ molecules. They leave out what the glass itself gained, where undoing the defect shows a gain. That as first relaxed is of the vacancy where it was made, with no search. An atom's spin or share is that in its Voronoi cell.", "charges_tried": ["+2", "+1", "0", "−1", "−2"], "site": "5 of 12", "place_angstrom": [3.38, 4.58, 2.01], "bonds_of_the_O_that_was_there_in_r2scan": "Hf at 2.01, Hf at 2.10, Hf at 2.12 Å", "the_host_cells_atoms_by_number_of_bonds_in_r2scan": {"Hf": {"5": 1, "6": 17, "7": 16, "8": 1, "9": 1}, "O": {"2": 2, "3": 48, "4": 22}}, "structure_before_relaxing_made_from_the_r2scan_host": {"lattice_angstrom": [[11.121, 0.202, -0.323], [0.203, 11.042, -0.149], [-0.323, -0.149, 10.817]], "positions_angstrom": {"Hf1": [4.98, 5.27, 3.17], "Hf2": [10.66, 5.91, 9.07], "Hf3": [10.78, 9.32, 4.62], "Hf4": [8.72, 0.39, 9.89], "Hf5": [2.32, 7.56, 9.04], "Hf6": [1.1, 0.61, 3.82], "Hf7": [5.89, 2.84, 9.09], "Hf8": [9.4, 3.11, 7.99], "Hf9": [2.0, 3.44, 8.98], "Hf10": [10.93, 4.09, 4.29], "Hf11": [3.6, 10.79, 1.56], "Hf12": [7.27, 9.58, 3.83], "Hf13": [7.41, 6.51, 8.43], "Hf14": [3.95, 2.83, 0.96], "Hf15": [3.06, 3.45, 5.33], "Hf16": [5.07, 8.08, 0.46], "Hf17": [4.77, 7.04, 6.09], "Hf18": [9.9, 5.91, 1.85], "Hf19": [1.32, 6.04, 6.31], "Hf20": [1.15, 1.34, 0.29], "Hf21": [9.69, 2.65, 1.61], "Hf22": [2.74, 8.35, 3.7], "Hf23": [10.43, 8.99, 8.41], "Hf24": [6.66, 0.23, 1.15], "Hf25": [2.11, 5.66, 0.87], "Hf26": [8.87, 1.4, 5.24], "Hf27": [3.83, 10.67, 5.91], "Hf28": [0.79, 0.04, 7.75], "Hf29": [7.2, 9.42, 6.94], "Hf30": [5.41, 1.33, 4.02], "Hf31": [8.52, 8.48, 0.38], "Hf32": [6.93, 5.32, 0.62], "Hf33": [4.43, 10.72, 9.2], "Hf34": [6.43, 3.91, 5.71], "Hf35": [0.59, 8.79, 1.26], "Hf36": [8.18, 6.65, 5.09], "O37": [8.67, 4.35, 1.07], "O38": [10.14, 7.97, 1.64], "O39": [5.57, 1.1, 10.1], "O40": [9.6, 5.77, 3.84], "O41": [1.12, 7.64, 5.08], "O42": [0.56, 7.69, 10.29], "O43": [5.56, 6.47, 1.66], "O44": [5.19, 10.17, 0.38], "O45": [9.01, 8.42, 4.2], "O46": [1.25, 2.38, 4.8], "O47": [3.94, 3.25, 9.78], "O48": [5.96, 7.8, 7.59], "O49": [0.91, 9.47, 3.23], "O50": [6.46, 4.76, 9.46], "O51": [1.7, 5.43, 9.55], "O52": [2.92, 0.15, 7.9], "O53": [0.31, 6.98, 7.92], "O54": [10.58, -0.02, 9.11], "O55": [3.12, 10.57, 3.61], "O56": [3.07, 6.75, 7.3], "O57": [9.07, 7.45, 9.44], "O58": [3.5, 6.95, 0.02], "O59": [9.49, 2.67, 3.74], "O60": [3.82, 1.52, 5.39], "O61": [0.0, 3.83, 8.78], "O62": [4.81, 3.33, 3.99], "O63": [5.56, 10.47, 4.6], "O64": [1.73, 7.18, 2.15], "O65": [0.06, 5.55, 0.54], "O66": [4.97, 1.23, 2.02], "O67": [7.13, 9.21, 1.81], "O68": [4.55, 5.03, 5.66], "O69": [10.21, 1.58, 6.78], "O70": [8.44, 3.38, 6.28], "O71": [6.57, 8.01, 5.03], "O72": [6.51, 7.24, 10.26], "O73": [10.36, 2.31, -0.39], "O74": [5.53, 10.49, 7.42], "O75": [10.8, 5.14, 6.0], "O76": [7.87, 2.03, 8.84], "O77": [2.0, 3.34, 0.27], "O78": [7.16, 0.42, 3.14], "O79": [8.53, 7.67, 6.91], "O80": [7.39, 10.06, 10.35], "O81": [1.75, 4.89, 4.66], "O82": [3.7, 8.69, 5.56], "O83": [8.36, -1.0, 8.35], "O84": [6.99, 5.67, 6.59], "O85": [2.42, 1.56, 2.18], "O86": [4.05, 6.82, 4.01], "O87": [1.18, 1.61, 9.02], "O88": [6.84, 5.29, 4.09], "O89": [5.77, 3.83, 1.31], "O90": [3.92, 8.78, 2.04], "O91": [2.39, 3.99, 7.09], "O92": [8.87, 5.04, 8.53], "O93": [8.27, 1.39, 0.86], "O94": [10.12, 9.84, -0.04], "O95": [8.08, 10.58, 5.48], "O96": [11.11, 1.24, 1.8], "O97": [1.44, 9.28, 8.47], "O98": [1.82, 10.35, 0.72], "O99": [5.49, 3.0, 7.24], "O100": [10.67, 9.74, 6.53], "O101": [1.69, 10.79, 5.66], "O102": [6.91, 2.06, 5.01], "O103": [10.45, 11.26, 4.11], "O104": [3.31, 0.96, -0.1], "O105": [8.13, 6.72, 1.45], "O106": [3.96, 8.71, 9.39], "O107": [11.02, 4.19, 2.27]}}, "gap_in_hse06_ev": 5.72, "gap_in_r2scan_ev": 4.56, "levels": [{"charges": "+2/+1", "above_valence_edge_in_hse06_ev": 4.65, "below_conduction_edge_in_hse06_ev": 1.07, "above_valence_edge_in_r2scan_ev": 3.82}, {"charges": "+1/0", "above_valence_edge_in_hse06_ev": 4.33, "below_conduction_edge_in_hse06_ev": 1.39, "above_valence_edge_in_r2scan_ev": 3.55}, {"charges": "0/−1", "above_valence_edge_in_hse06_ev": 5.34, "below_conduction_edge_in_hse06_ev": 0.38, "above_valence_edge_in_r2scan_ev": 4.47}, {"charges": "−1/−2", "above_valence_edge_in_hse06_ev": 4.28, "below_conduction_edge_in_hse06_ev": 1.44, "above_valence_edge_in_r2scan_ev": 3.54, "notes_on_hse06": ["Here a carrier lies mainly on the film's atoms beyond the defect's first neighbours at charge −2, in a trap that the film has anyway or that the defect made, or the defect has moved."]}, {"charges": "+2/0", "above_valence_edge_in_hse06_ev": 4.49, "below_conduction_edge_in_hse06_ev": 1.23, "above_valence_edge_in_r2scan_ev": 3.69}, {"charges": "0/−2", "above_valence_edge_in_hse06_ev": 4.81, "below_conduction_edge_in_hse06_ev": 0.91, "above_valence_edge_in_r2scan_ev": 4.0, "notes_on_hse06": ["Here a carrier lies mainly on the film's atoms beyond the defect's first neighbours at charge −2, in a trap that the film has anyway or that the defect made, or the defect has moved."]}], "vertical_levels": [{"from_charge": "+1", "to_charge": "+2", "above_valence_edge_in_hse06_ev": 3.24, "below_conduction_edge_in_hse06_ev": 2.48}, {"from_charge": "+1", "to_charge": "0", "above_valence_edge_in_hse06_ev": 5.47, "below_conduction_edge_in_hse06_ev": 0.25}, {"from_charge": "0", "to_charge": "+1", "above_valence_edge_in_hse06_ev": 3.16, "below_conduction_edge_in_hse06_ev": 2.55}, {"from_charge": "−1", "to_charge": "0", "above_valence_edge_in_hse06_ev": 4.15, "below_conduction_edge_in_hse06_ev": 1.57}], "u_by_charge_in_hse06_ev": {"+1": -0.32, "0": 1.01}, "neutral_formation_energy_as_first_relaxed_in_hse06_ev": 6.41, "neutral_formation_energy_as_first_relaxed_in_r2scan_ev": 6.64, "states_in_hse06": [{"charge": "+2", "unpaired_electrons": 0, "lowest_of_the_charges_tried_at_fermi_levels": "below 4.49 eV", "formation_energy_in_hse06_ev": -3.31, "formation_energy_in_r2scan_ev": -1.47, "correction_included_in_hse06_ev": 0.08, "O_atoms_that_moved_over_1.2_angstrom_and_may_have_moved_the_defect": 1, "unpaired_electrons_tried_in_either_method": [0], "starts": {"HSE06": 1, "r²SCAN": 13}, "largest_force_ev_per_angstrom": 0.04, "relaxed_positions_of_atoms_that_moved_over_0.15_angstrom": {"Hf1": [5.03, 5.18, 3.05], "Hf3": [10.73, 9.19, 4.5], "Hf6": [0.94, 0.64, 3.94], "Hf8": [9.43, 3.14, 7.82], "Hf14": [4.13, 2.86, 0.7], "Hf20": [1.09, 1.19, -0.03], "Hf21": [9.85, 2.71, 1.54], "Hf22": [2.66, 8.04, 3.73], "Hf30": [5.25, 1.32, 4.01], "O38": [10.18, 8.06, 1.77], "O39": [5.49, 1.23, 10.21], "O47": [3.99, 3.32, 9.63], "O49": [1.12, 9.48, 3.25], "O52": [2.92, 0.0, 8.0], "O55": [3.11, 11.51, 3.29], "O59": [9.64, 2.53, 3.67], "O60": [3.89, 1.55, 5.63], "O63": [5.41, 10.45, 4.54], "O68": [4.56, 4.99, 5.84], "O70": [8.47, 3.36, 6.1], "O75": [10.84, 4.96, 6.11], "O85": [3.45, 4.5, 1.88], "O86": [4.05, 6.63, 4.0], "O87": [1.22, 1.59, 8.83], "O96": [11.6, 1.54, 1.74], "O103": [10.38, 11.12, 4.03]}}, {"charge": "+1", "unpaired_electrons": 1, "carriers": "on or beside the defect", "formation_energy_in_hse06_ev": 1.34, "formation_energy_in_r2scan_ev": 2.35, "correction_included_in_hse06_ev": -0.01, "O_atoms_that_moved_over_1.2_angstrom_and_may_have_moved_the_defect": 1, "atoms_with_most_spin": [{"atom": "Hf11", "spin": 0.2, "from_where_the_vacancy_was_made_angstrom": 4.8, "bonds": "O at 2.01, O at 2.02, O at 2.08, O at 2.08, O at 2.16, O at 2.18 Å"}, {"atom": "Hf14", "spin": 0.19, "from_where_the_vacancy_was_made_angstrom": 2.3, "bonds": "O at 2.04, O at 2.13, O at 2.13, O at 2.13, O at 2.14, O at 2.23, O at 2.74 Å"}, {"atom": "Hf20", "spin": 0.16, "from_where_the_vacancy_was_made_angstrom": 4.4, "bonds": "O at 2.06, O at 2.12, O at 2.13, O at 2.17, O at 2.20, O at 2.21, O at 2.41 Å"}], "other_minima": [{"uncorrected_energy_over_this_in_hse06_ev": 0.07, "unpaired_electrons": 1}], "unpaired_electrons_tried_in_either_method": [1], "starts": {"HSE06": 2, "r²SCAN": 29}, "largest_force_ev_per_angstrom": 0.012, "relaxed_positions_of_atoms_that_moved_over_0.15_angstrom": {"Hf1": [5.02, 5.18, 3.05], "Hf6": [0.98, 0.61, 3.95], "Hf14": [4.05, 2.83, 0.77], "Hf20": [1.16, 1.29, 0.09], "Hf22": [2.68, 8.08, 3.7], "O49": [1.06, 9.47, 3.26], "O52": [2.92, -0.01, 7.94], "O55": [3.16, 11.27, 3.44], "O60": [3.89, 1.57, 5.62], "O68": [4.55, 5.0, 5.81], "O85": [3.41, 4.51, 1.9], "O86": [4.04, 6.65, 3.99], "O87": [1.23, 1.61, 8.87], "O90": [3.81, 8.86, 2.12], "O96": [11.47, 1.5, 1.81]}}, {"charge": "0", "unpaired_electrons": 0, "carriers": "on or beside the defect", "lowest_of_the_charges_tried_at_fermi_levels": "above 4.49 eV and below 4.81 eV", "formation_energy_in_hse06_ev": 5.67, "formation_energy_in_r2scan_ev": 5.9, "O_atoms_that_moved_over_1.2_angstrom_and_may_have_moved_the_defect": 1, "other_minima": [{"uncorrected_energy_over_this_in_hse06_ev": 0.74, "unpaired_electrons": 0}], "unpaired_electrons_tried_in_either_method": [0, 2], "starts": {"HSE06": 2, "r²SCAN": 37}, "largest_force_ev_per_angstrom": 0.036, "relaxed_positions_of_atoms_that_moved_over_0.15_angstrom": {"Hf3": [10.73, 9.13, 4.56], "Hf4": [8.7, 0.56, 9.74], "Hf8": [9.4, 3.49, 7.49], "Hf10": [10.84, 3.95, 4.33], "Hf13": [7.28, 6.58, 8.45], "Hf26": [8.79, 1.17, 4.9], "Hf34": [6.28, 3.99, 5.68], "Hf36": [8.14, 6.45, 5.19], "O45": [8.95, 8.25, 4.21], "O48": [5.86, 7.94, 7.67], "O52": [2.92, -0.01, 7.94], "O54": [10.45, 0.03, 8.84], "O59": [9.42, 2.59, 3.6], "O61": [-0.13, 3.78, 8.91], "O68": [4.37, 5.01, 5.53], "O69": [9.97, 1.89, 6.33], "O70": [8.32, 4.32, 5.95], "O73": [10.42, 2.15, -0.35], "O75": [10.84, 4.8, 6.17], "O76": [7.99, 2.25, 8.63], "O84": [6.49, 5.8, 6.69], "O85": [3.36, 4.53, 2.0], "O92": [8.81, 5.19, 8.46], "O94": [10.23, 9.85, -0.18], "O95": [8.09, 10.44, 5.41], "O96": [11.28, 1.38, 1.85], "O102": [6.97, 2.1, 5.2], "O103": [10.45, 11.05, 3.95]}}, {"charge": "−1", "unpaired_electrons": 1, "carriers": "on or beside the defect", "formation_energy_in_hse06_ev": 11.01, "formation_energy_in_r2scan_ev": 10.37, "correction_included_in_hse06_ev": 0.14, "O_atoms_that_moved_over_1.2_angstrom_and_may_have_moved_the_defect": 1, "atoms_with_most_spin": [{"atom": "Hf25", "spin": 0.3, "from_where_the_vacancy_was_made_angstrom": 1.9, "bonds": "O at 2.06, O at 2.09, O at 2.11, O at 2.12, O at 2.19, O at 2.34 Å"}, {"atom": "Hf14", "spin": 0.26, "from_where_the_vacancy_was_made_angstrom": 2.1, "bonds": "O at 2.10, O at 2.12, O at 2.12, O at 2.17, O at 2.27, O at 2.34 Å"}], "other_minima": [{"uncorrected_energy_over_this_in_hse06_ev": -0.49, "unpaired_electrons": 1, "carriers": "some trapped elsewhere in the film"}, {"uncorrected_energy_over_this_in_hse06_ev": -0.26, "unpaired_electrons": 1, "carriers": "some trapped elsewhere in the film"}], "unpaired_electrons_tried_in_either_method": [1], "starts": {"HSE06": 3, "r²SCAN": 33}, "largest_force_ev_per_angstrom": 0.026, "relaxed_positions_of_atoms_that_moved_over_0.15_angstrom": {"Hf3": [10.76, 9.12, 4.58], "Hf4": [8.69, 0.57, 9.73], "Hf8": [9.43, 3.49, 7.49], "Hf10": [10.84, 3.95, 4.34], "Hf25": [2.2, 5.53, 0.87], "Hf26": [8.81, 1.15, 4.92], "Hf36": [8.15, 6.45, 5.19], "O39": [5.71, 1.09, 10.03], "O45": [8.96, 8.25, 4.22], "O47": [3.95, 3.12, 9.64], "O48": [5.87, 7.93, 7.68], "O54": [10.45, 0.03, 8.86], "O59": [9.42, 2.57, 3.61], "O61": [-0.11, 3.78, 8.93], "O62": [4.99, 3.31, 4.03], "O68": [4.37, 5.02, 5.51], "O69": [10.0, 1.87, 6.35], "O70": [8.35, 4.32, 5.94], "O73": [10.4, 2.15, -0.35], "O75": [10.84, 4.78, 6.19], "O76": [8.01, 2.23, 8.61], "O78": [7.3, 0.44, 3.23], "O79": [8.42, 7.57, 6.94], "O80": [7.54, 10.13, 10.42], "O81": [1.59, 4.83, 4.71], "O84": [6.49, 5.79, 6.69], "O85": [3.26, 4.46, 2.27], "O92": [8.82, 5.18, 8.47], "O94": [10.26, 9.81, -0.17], "O95": [8.09, 10.43, 5.42], "O96": [11.26, 1.34, 1.84], "O102": [7.0, 2.09, 5.22], "O103": [10.45, 11.04, 3.95]}}, {"charge": "−2", "unpaired_electrons": 0, "carriers": "some trapped elsewhere in the film", "lowest_of_the_charges_tried_at_fermi_levels": "above 4.81 eV", "formation_energy_in_hse06_ev": 15.29, "formation_energy_in_r2scan_ev": 13.91, "correction_included_in_hse06_ev": 0.48, "O_atoms_that_moved_over_1.2_angstrom_and_may_have_moved_the_defect": 1, "trapped_pairs": [{"what": "a pair of electrons", "mainly_on": [{"atom": "Hf12", "share": 0.15, "from_where_the_vacancy_was_made_angstrom": 6.4, "bonds": "O at 1.99, O at 2.09, O at 2.10, O at 2.12, O at 2.20, O at 2.25 Å"}, {"atom": "Hf11", "share": 0.15, "from_where_the_vacancy_was_made_angstrom": 4.8, "bonds": "O at 2.09, O at 2.11, O at 2.12, O at 2.18, O at 2.18, O at 2.22 Å"}, {"atom": "Hf30", "share": 0.15, "from_where_the_vacancy_was_made_angstrom": 4.5, "bonds": "O at 2.05, O at 2.11, O at 2.11, O at 2.13, O at 2.14, O at 2.20 Å"}, {"atom": "Hf24", "share": 0.1, "from_where_the_vacancy_was_made_angstrom": 5.6, "bonds": "O at 2.03, O at 2.05, O at 2.10, O at 2.11, O at 2.13, O at 2.17, O at 2.52 Å"}]}], "other_minima": [{"uncorrected_energy_over_this_in_hse06_ev": 1.21, "unpaired_electrons": 0, "carriers": "on or beside the defect"}], "unpaired_electrons_tried_in_either_method": [0], "starts": {"HSE06": 3, "r²SCAN": 36}, "largest_force_ev_per_angstrom": 0.033, "relaxed_positions_of_atoms_that_moved_over_0.15_angstrom": {"Hf3": [10.6, 9.15, 4.41], "Hf4": [8.61, 0.62, 9.71], "Hf8": [9.34, 3.51, 7.46], "Hf9": [1.88, 3.3, 9.01], "Hf10": [10.74, 3.88, 4.44], "Hf11": [3.89, 10.85, 1.73], "Hf12": [7.1, 9.51, 3.78], "Hf13": [7.27, 6.65, 8.41], "Hf18": [9.98, 5.96, 1.98], "Hf19": [1.17, 6.05, 6.3], "Hf20": [1.31, 1.32, 0.48], "Hf23": [10.07, 9.02, 8.17], "Hf24": [6.75, 0.22, 1.32], "Hf26": [8.74, 1.15, 4.84], "Hf28": [0.79, -0.12, 7.81], "Hf29": [6.92, 9.49, 6.77], "Hf31": [8.7, 8.58, 0.35], "Hf32": [7.01, 5.46, 0.64], "Hf34": [6.28, 3.96, 5.63], "Hf35": [0.76, 8.8, 1.17], "Hf36": [8.11, 6.49, 5.15], "O38": [10.27, 8.1, 1.67], "O39": [5.69, 1.14, 9.98], "O40": [9.69, 5.73, 3.99], "O42": [0.8, 7.35, 10.51], "O43": [5.64, 6.59, 1.7], "O44": [5.35, 10.14, 0.36], "O45": [8.88, 8.17, 4.1], "O48": [5.81, 7.96, 7.62], "O51": [1.62, 5.31, 9.44], "O52": [2.84, -0.08, 8.03], "O54": [10.13, 0.11, 8.47], "O56": [2.91, 6.69, 7.24], "O58": [3.61, 6.75, -0.13], "O59": [9.31, 2.61, 3.55], "O61": [-0.21, 3.69, 8.96], "O63": [5.75, 10.51, 5.07], "O66": [5.1, 1.46, 1.97], "O67": [7.5, 9.31, 1.83], "O68": [4.36, 5.0, 5.51], "O69": [10.0, 2.16, 6.08], "O70": [8.3, 4.34, 5.89], "O73": [10.43, 1.97, -0.29], "O74": [5.43, 10.64, 7.53], "O75": [10.82, 4.88, 6.25], "O76": [7.98, 2.31, 8.61], "O78": [7.4, 0.52, 3.3], "O80": [7.64, 10.21, 10.48], "O81": [1.59, 4.82, 4.8], "O83": [8.03, -1.04, 8.28], "O84": [6.47, 5.82, 6.67], "O85": [3.33, 4.62, 2.01], "O87": [1.15, 1.43, 9.12], "O88": [6.74, 5.4, 4.06], "O89": [5.77, 4.04, 1.34], "O91": [2.41, 3.58, 7.13], "O92": [8.79, 5.24, 8.38], "O93": [8.19, 1.6, 0.84], "O94": [10.4, 9.75, -0.38], "O95": [8.25, 10.33, 5.33], "O96": [11.32, 1.43, 1.94], "O97": [1.14, 9.22, 8.69], "O98": [1.95, 10.4, 0.83], "O100": [10.71, 9.59, 6.32], "O102": [6.93, 2.05, 5.25], "O103": [10.49, 11.11, 3.93], "O104": [3.44, 1.01, 0.02], "O105": [8.28, 6.81, 1.4], "O106": [3.78, 8.75, 9.47], "O107": [10.98, 4.19, 2.42]}}]}